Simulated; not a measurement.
{"formula": "SrGaNbO5", "space_group": "C2/c", "property": "refractive index and optical absorption", "method": {"name": "r²SCAN by independent particles, moved to HSE06's gap, without excitons, local fields, phonons or spin–orbit coupling", "program": "dft", "known_error": "In our tests on 54 crystals with direct gaps over 1.2 eV, it missed the refractive index measured below the gap by 3% on average, while Abbe numbers were about a quarter too high, and absorption near the edge was often only half the measured."}, "notes": ["The onsets share the error of HSE06's gap. In our tests on 35 oxides of early transition metals to which it gave over 4 eV, HSE06's gap was always wider than the measured one, mostly an edge of absorption, by 1.0 eV on average.", "The remaining notes are on the crystal's structure and ground state.", "In a wide-gap oxide of Ti, V, Nb, Ta, Mo or W, the gap in r²SCAN is typically 0 to 15% below the measured edge of absorption, by our tests."], "structure": {"cell": {"a": 6.91, "b": 9.245, "c": 7.484, "beta": 113.98}, "sites": [["Sr", "4e", 0, 0.3299, 0.25], ["Ga", "4e", 0, 0.6865, 0.25], ["Nb", "4a", 0, 0, 0], ["O", "4e", 0, 0.0617, 0.25], ["O", "8f", 0.0965, 0.2013, 0.6], ["O", "8f", 0.2003, 0.4401, 0.913]], "relaxed_in": "r²SCAN", "starting_structure": "a calculated one from the Alexandria database"}, "values": {"refractive_index_at_long_wavelengths": 1.98, "electronic_permittivity": 3.94, "refractive_index_at_589_nm": 2.03, "refractive_index_at_589_nm_by_polarisation": {"along b": 2.01, "nearly perpendicular to the bc plane": 2.03, "at 5° from c": 2.06}, "birefringence_at_long_wavelengths": 0.037, "birefringence_at_589_nm": 0.048, "abbe_number": 28, "onset_of_direct_absorption_at_1_per_μm_eV": 4.89, "onset_above_band_gap_eV": 0.34, "onset_of_direct_absorption_at_10_per_μm_eV": 5.25, "direct_absorption_at_589_nm_per_μm": 0, "efficiency_of_an_ideal_solar_cell_0.5_μm_thick_by_direct_absorption_percent": 0.0}, "ground_state": {"method": "r²SCAN", "program": "dft", "energy_above_hull_meV_per_atom": 9, "magnetic_order": "none"}, "notes_on_the_results": {"notes": ["Every transition is moved up by 1.03 eV, which makes the least direct gap 4.62 eV, as in HSE06. The band gap in HSE06 is 4.56 eV, and without phonons nothing is absorbed between the two.", "The transition across r²SCAN's least direct gap, at Γ, is forbidden or nearly so: its Kane energy 2|p|²/m is under 0.01 eV. The first transition at that point whose mean Kane energy is 1 eV or more lies 1.10 eV higher.", "Some polarisation reaches 1 per μm at 4.84 eV, and at 4.98 eV all of them do, a spread of 0.14 eV. The first polarisation lies perpendicular to the ab plane and the last along b, 90° apart.", "Up to 12 eV, the mean ε₂, smoothed, has a peak of 7.6 at 5.8 eV."]}, "run_times": {"this_property": ["HSE06 single point with band energies (16 atoms, 24 k-points, bands at 3 k-points): 13 s on 16 vCPUs (AMD EPYC).", "r²SCAN single point with independent-particle optics, 2 runs (16 atoms, 84 k-points): 25 s (1 k-point for the optics, 48 empty bands) and 5.0 min (68 empty bands) on 4 vCPUs (AMD EPYC).", "Together these used 25 vCPU-minutes."]}}